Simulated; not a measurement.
{"formula": "La3Ni2Al7", "space_group": "R-3m", "property": "electric field gradients and quadrupole couplings", "method": {"name": "r²SCAN", "program": "our DFT code", "known_error": "In our tests on 74 crystals, 83 quadrupole couplings of various elements lay typically 10% from the measured ones, and within 25% four times in five, though small ones can be far off."}, "notes": ["The gradients are for atoms at rest. Vzz is the tensor's principal value of largest size. A coupling is the size of eQVzz/h, for the isotope's tabulated quadrupole moment Q (Stone, IAEA, INDC(NDS)-0833, 2021). A site's number counts its element's sites in the structure's order.", "The gradient at Ni is less sure than the known error says. In our repeats of gradients over 0.3 × 10²¹ V/m² that passed our other checks, our DFT code's and VASP's sizes differed by over a quarter at 17 of 48 sites of Ni and 12 of 44 of Ir, against 4% of all others."], "caution": "Some of these results are doubtful; see the notes after them.", "values": {"sites": {"La1": {"Vzz_1e21_V_per_m2": 14.6, "asymmetry": 0.0, "isotope": "139La", "quadrupole_coupling_size_MHz": 72.6, "highest_NQR_line_MHz": 15.6}, "La2": {"Vzz_1e21_V_per_m2": -6.8, "asymmetry": 0.0, "isotope": "139La", "quadrupole_coupling_size_MHz": 33.9, "highest_NQR_line_MHz": 7.26}, "Ni": {"Vzz_1e21_V_per_m2": 0.58, "asymmetry": 0.0, "isotope": "61Ni", "quadrupole_coupling_size_MHz": 2.26, "highest_NQR_line_MHz": 1.13}, "Al1": {"Vzz_1e21_V_per_m2": 2.2, "asymmetry": 0.0, "Vzz_axis": "along c", "isotope": "27Al", "quadrupole_coupling_size_MHz": 7.81, "highest_NQR_line_MHz": 2.34}, "Al2": {"Vzz_1e21_V_per_m2": -1.09, "asymmetry": 0.34, "Vzz_axis": "at 24° to its shortest bond (to Ni)", "isotope": "27Al", "quadrupole_coupling_size_MHz": 3.87, "highest_NQR_line_MHz": 1.14}}}, "structure": {"cell": {"a": 5.588, "c": 26.017}, "sites": [["La", "3a", 0, 0, 0], ["La", "6c", 0, 0, 0.1456], ["Ni", "6c", 0, 0, 0.3359], ["Al", "3b", 0, 0, 0.5], ["Al", "18h", 0.1644, 0.8356, 0.2602]], "relaxed_in": "r²SCAN", "starting_structure": "a calculated one from the Alexandria database"}, "ground_state": {"method": "r²SCAN", "program": "our DFT code", "energy_above_hull_meV_per_atom": 27, "magnetic_order": "none"}, "notes_on_the_results": {"notes": ["By Löwdin's projections, Al1's p orbital along the axis of Vzz holds 0.61 electrons, and the two across it 0.76 each on average; Al2's p orbital along the axis of Vzz holds 0.82 electrons, and the two across it 0.74 each on average. These counts move charge from anions to cations, so they compare only between sites with like neighbours, and to about 0.03 electron. In our tests an imbalance of under 0.2 electron followed the gradient poorly.", "At La1, La2 and Ni, a coarser mesh of k-points may change the gradient by up to a quarter, or by 0.04 × 10²¹ V/m² where it is small."]}, "run_times": {"this_property": ["Our DFT code, r²SCAN single point with electric field gradients (12 atoms, 864 k-points): 13 s on 16 vCPUs (AMD EPYC).", "Our DFT code, r²SCAN single point with electric field gradients (12 atoms, 392 k-points): 20 s on 4 vCPUs (AMD EPYC).", "Our DFT code, r²SCAN single point (12 atoms, 392 k-points): 25 s on 4 vCPUs (AMD EPYC).", "Together these used 6.5 vCPU-minutes."]}}